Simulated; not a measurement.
{"formula": "RbIn4I5", "space_group": "I4/m", "property": "effective masses", "method": {"name": "r²SCAN+rVV10 without spin–orbit coupling or phonons, as the bare bands' conductivity masses, averaged over each edge's carriers at 300 K", "program": "The DFT code and BoltzTraP2 26.3.1", "known_error": "In our tests against HSE06 with spin–orbit coupling, r²SCAN's mean masses were 8% off for the electrons of 12 semiconductors and 13% off for the holes of nine, which were mostly too light."}, "notes": ["A carrier's mass is the harmonic mean over directions.", "The distance to the next band is the least at one k-point, among the states within 0.1 eV of the edge.", "Spin–orbit coupling on its heavy atoms can change the masses markedly.", "Coordinates of k are in the reciprocal axes of the conventional cell.", "The remaining notes are on the crystal's structure and ground state.", "The gap of a halide in r²SCAN+rVV10 is typically 25 to 35% too narrow, by our tests."], "structure": {"cell": {"a": 11.031, "c": 6.969}, "sites": [["Rb", "2a", 0, 0, 0], ["In", "8h", 0.2005, 0.3962, 0], ["I", "2b", 0, 0, 0.5], ["I", "8h", 0.0994, 0.6897, 0]], "relaxed_in": "r²SCAN+rVV10", "starting_structure": "a calculated one from the Alexandria database"}, "values": {"electron_mass_mₑ": 0.4, "electron_masses_by_direction_mₑ": {"in the ab plane": 0.49, "along c": 0.29}, "electron_density_of_states_mass_mₑ": 1.0, "effective_density_of_conduction_states_at_300_K_per_cm3": 2.6e+19, "conduction_bottom_at": "zone-boundary point k = (0.5, 0, 0.5)", "distance_to_the_next_conduction_band_eV": 0.34, "hole_mass_mₑ": 0.5, "hole_masses_by_direction_mₑ": {"in the ab plane": 0.76, "along c": 0.29}, "hole_density_of_states_mass_mₑ": 1.4, "effective_density_of_valence_states_at_300_K_per_cm3": 4.2e+19, "valence_top_at": "zone-boundary point k = (0.5, 0, 0.5)", "distance_to_the_next_valence_band_eV": 0.31}, "ground_state": {"method": "r²SCAN+rVV10", "program": "dft", "energy_above_hull_meV_per_atom": 57, "magnetic_order": "none"}, "run_times": {"this_property": ["r²SCAN+rVV10 single point with band energies (10 atoms, 24 k-points, bands at 28 k-points): 14 s on 4 vCPUs (Intel Xeon).", "r²SCAN+rVV10 single point with band energies, 5 runs (10 atoms, 24 k-points): from 15 s (bands at 156 k-points) to 32 s (bands at 320 k-points) on 16 vCPUs (Intel Xeon), summing to 2.0 min.", "BoltzTraP2, band interpolation and Boltzmann transport (10 atoms, 5 bands, 682 irreducible k-points): 12 s on 4 vCPUs (Intel Xeon).", "Together these used 34 vCPU-minutes."]}}